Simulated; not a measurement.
{"formula": "Sc4AuGa3", "space_group": "P4/mmm", "property": "electric field gradients and quadrupole couplings", "method": {"name": "r²SCAN", "program": "dft", "known_error": "In our tests on 74 crystals, 83 quadrupole couplings of various elements lay typically 10% from the measured ones, and within 25% four times in five, though small ones can be far off."}, "notes": ["The gradients are for atoms at rest. Vzz is the tensor's principal value of largest size. A coupling is the size of eQVzz/h, for the isotope's tabulated quadrupole moment Q (Stone, IAEA, INDC(NDS)-0833, 2021). A site's number counts its element's sites in the structure's order. The gradients are calculated with harder PAW data than usual, which can change the gradients at elements other than Au by about a tenth.", "Spin–orbit coupling is left out, which can move the gradients at and beside Au. In our tests it moved some heavy elements' by next to nothing, and Bi's in Bi₂Se₃ by over half."], "caution": "Some of these results are doubtful; see the notes after them.", "values": {"sites": {"Sc1": {"Vzz_1e21_V_per_m2": 0.13, "asymmetry": 0.0, "isotope": "45Sc", "quadrupole_coupling_size_MHz": 0.679, "highest_NQR_line_MHz": 0.145}, "Sc2": {"Vzz_1e21_V_per_m2": 0.05, "asymmetry": 0.0, "isotope": "45Sc", "quadrupole_coupling_size_MHz": 0.255, "highest_NQR_line_MHz": 0.055}, "Ga1": {"Vzz_1e21_V_per_m2": 0.74, "asymmetry": 0.0, "isotope": "69Ga", "quadrupole_coupling_size_MHz": 3.06, "highest_NQR_line_MHz": 1.53}, "Ga2": {"Vzz_1e21_V_per_m2": -0.05, "asymmetry": 0.0, "isotope": "69Ga", "quadrupole_coupling_size_MHz": 0.188, "highest_NQR_line_MHz": 0.094}}}, "structure": {"cell": {"a": 3.376, "c": 13.263}, "sites": [["Sc", "2g", 0, 0, 0.1267], ["Sc", "2g", 0, 0, 0.3761], ["Au", "1c", 0.5, 0.5, 0], ["Ga", "1d", 0.5, 0.5, 0.5], ["Ga", "2h", 0.5, 0.5, 0.2526]], "relaxed_in": "r²SCAN", "starting_structure": "a calculated one from the Alexandria database"}, "ground_state": {"method": "r²SCAN", "program": "dft", "energy_above_hull_meV_per_atom": 40, "magnetic_order": "none"}, "notes_on_the_results": {"notes": ["At Au, a coarser mesh of k-points changes the gradient by 25%.", "By Löwdin's projections, Au's d orbitals hold 9.57 electrons, and dxy + dx²−y² − (dxz + dyz)/2 − dz² is +0.01, with z along the axis of Vzz. These counts move charge from anions to cations, so they compare only between sites with like neighbours, and to about 0.03 electron. A positive imbalance makes Vzz more positive, but uneven p orbitals, which aren't counted, often outweigh it.", "At Sc1, Sc2, Ga1 and Ga2, a coarser mesh of k-points may change the gradient by up to a quarter, or by 0.04 × 10²¹ V/m² where it is small."]}, "run_times": {"this_property": ["r²SCAN single point with electric field gradients (8 atoms, 2,592 k-points, 800 eV cutoff): 35 s on 16 vCPUs (AMD EPYC).", "r²SCAN single point with electric field gradients (8 atoms, 1,200 k-points, 800 eV cutoff): 1.7 min on 4 vCPUs (Intel Xeon).", "r²SCAN single point (8 atoms, 576 k-points): 27 s on 4 vCPUs (Intel Xeon).", "Together these used 18 vCPU-minutes."]}}